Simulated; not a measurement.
{"formula": "YbAmO4", "space_group": "R-3m", "property": "optical response and colour of a metal", "method": {"name": "r²SCAN", "program": "dft", "known_error": "In our tests on 21 metals, its reflectance near 633 nm missed the measured one by 4 percentage points in the median, but by 19 to 28 in copper, TiN and AuAl₂, and in an earlier test by 38 in VN."}, "notes": ["The spectrum is that of independent particles, without local fields or spin–orbit coupling. The free electrons' damping isn't calculated, but taken as 0.1 eV. The transitions between bands are smeared by 0.1 eV, and their lifetimes, which would smooth peaks and dips, are left out.", "A reflectance is a flat surface's at normal incidence, and the colour is that of its mirror reflection in daylight. They and ε are means over polarisations. The film is free-standing and has that mean ε, and the sunlight is AM1.5G. The sphere is far smaller than the wavelength, and a value for a range is a mean over photon energy. The dip is the lowest clear local minimum from 390 to 750 nm, and its place is only rough.", "These are the figures of the magnetic order that is given, and can change much with that order. The plasma energy and colour can be far off if the moments are false. Correlation, which makes the electrons of a narrow f band heavier, is left out, so the real plasma energies are probably lower. r²SCAN misplaces the f levels of Yb and Am, so the transitions from or to them are unreliable.", "The lowest plasmon is taken as the first energy at which ε₁ rises through zero with an ε₂ under 2, or under 5 if that zero is sharp. The strongest peak of energy loss can lie far higher. Over 8 eV ε₁ often grazes zero, so the plasmon can be many eV wide, and another zero could have counted. Its energy hasn't been tested against measurement.", "The remaining notes are on the crystal's structure and ground state.", "Nearly all the compounds of Am from which the hull is built are copies of like elements' compounds, so a missing competing phase is likelier than usual.", "r²SCAN binds trivalent Yb too weakly, by about 0.6 eV for each Yb atom beyond its usual error, and divalent YbCl₂ by 0.4, in our tests against measurement. It also puts Yb's filled 4f levels too high, which narrows the gap of a compound of divalent Yb or closes it.", "A partly filled 5f shell has several states in r²SCAN, and a calculation can end in one that is up to 0.1 eV per atom above the lowest, with another gap and another ranking of the magnetic orders. In our tests against measurement, r²SCAN bound trivalent americium too weakly, by about 0.8 eV for each Am atom, and tetravalent by 0.4. So it can make americium divalent where it really isn't.", "The ground state's moments on americium are the spins alone, without the orbital moments that spin–orbit coupling brings. In trivalent americium, the usual kind, the orbital moment cancels the spin, so americium may really have no moment.", "r²SCAN can give a metal moments that are too large, or that the real one lacks, and can choose the wrong order."], "caution": "The crystal's structure or ground state is in some doubt; see the notes after the results.", "structure": {"cell": {"a": 3.789, "c": 17.837}, "sites": [["Yb", "3a", 0, 0, 0], ["Am", "3b", 0, 0, 0.5], ["O", "6c", 0, 0, 0.1299], ["O", "6c", 0, 0, 0.3793]], "relaxed_in": "r²SCAN", "starting_structure": "a guess, made by putting other elements into another crystal's structure, with its cell estimated from like compounds, by learned potentials and a fit to DFT's volumes"}, "values": {"unscreened_plasma_energy_of_free_electrons_eV": 1.71, "least_unscreened_plasma_energy_over_polarisations_eV": 0.43, "polarisation_of_plasmon_and_onset": "across c", "lowest_plasmon_eV": 14.55, "interband_onset_eV": null, "reflectance_percent": {"450 nm": 14, "550 nm": 27, "633 nm": 20, "650 nm": 19}, "permittivity_at_633_nm": {"ε1": 5.1, "ε2": 3.5}, "dip_in_reflectance": {"wavelength_nm": 460, "reflectance_percent": 14}, "interband_ε2": {"0.5 eV": 11, "0.75 eV": 7.3, "1 eV": 10, "1.25 eV": 5.4, "1.5 eV": 4.4, "2 eV": 3.7, "3 eV": 1.9, "5 eV": 3.7}, "colour_CIELAB": {"L*": 56, "a*": -9, "b*": 19, "C*": 21}, "sunlight_absorbed_by_an_opaque_piece_percent": 74, "daylight_through_a_10_nm_film_percent": 60, "width_of_hyperbolic_range_eV": 0.02, "absorption_of_a_small_sphere_in_water_um2_per_um3": {"400 to 700 nm": 13, "700 to 1350 nm": 10}, "mean_interband_ε2_from_800_to_2500_nm": 7.8}, "ground_state": {"method": "r²SCAN", "program": "dft", "energy_above_hull_meV_per_atom": 0, "magnetic_order": "ferrimagnetic"}, "notes_on_the_results": {"notes": ["The free electrons' plasma energy is 1.71 eV (2.1 across c and 0.4 along c). The plasmon is given for light polarised across c, where the crystal conducts best. That polarisation's ε₁ first rises through zero at 0.74 eV, but with an ε₂ of 7.0 that is too damped to count as a plasmon. The lowest zero that is sharp, or has little loss, is the plasmon at 14.55 eV.", "Up to 8 eV, the mean ε₂ of the transitions between bands has 5 peaks, of which the lowest in energy and the most prominent are 13 at 0.9 eV, 6.1 at 2.2 eV, 4.9 at 4.1 eV and 3.4 at 6.0 eV. For light polarised across c, the ε₂ of the transitions between bands is already over 1 at 0.3 eV, the lowest energy that is looked at, so no onset is given. A clear window, in which it stays under 1 just above the plasmon, is looked for only where the plasmon lies under 5 eV.", "At 633 nm, depending on the polarisation, it reflects 18% across c and 24% along c, a contrast of 5 points by the unrounded values.", "Between 0.5 and 5 eV, a small sphere of it in water absorbs with its most prominent peak at 4.80 eV, where its cross-section for each volume is 44 μm² per μm³ and ε is 1.3 + 5.1i for the polarisation that absorbs most. The sphere's plasmon needs ε₁ near −3.5 and a small ε₂.", "From 0.3 eV, the lowest energy that is looked at, to 0.73 eV, ε₁ is negative for one polarisation and positive for another. But to count as hyperbolic it has to be larger in size than ε₂ in both, and no such range is 0.05 eV wide. Within that stretch it comes nearest at 0.30 eV, where ε is −23 + 20i across c and 15 + 2.2i along c.", "The remaining notes are on the crystal's structure and ground state.", "Two compounds that might be among its lowest competing phases, Yb₅Am₅O₁₉ (structure by analogy, space group P1, with 29 atoms in its primitive cell) and Yb₅Am₅O₁₉ (structure by analogy, space group Cm, with 29 atoms in its primitive cell), went uncalculated, so the energy above the hull may be too low.", "r²SCAN puts the filled 5f levels of americium too high and the empty ones too low, which can close a gap, and then makes its magnetic order unreliable. Such salts are usually insulators, so the real crystal may well have a gap."]}, "run_times": {"this_property": ["r²SCAN single point with independent-particle optics (6 atoms, 1,323 k-points, 42 empty bands, k·p interpolation between the k-points, spin-polarised): 17 min on 4 vCPUs (Intel Xeon)."]}}